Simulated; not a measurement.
{"formula": "Sn2BrCl3", "space_group": "C2/m", "property": "band gap", "method": {"name": "HSE06, without phonons or spin–orbit coupling, but for the values that name the coupling", "program": "dft", "known_error": "In our tests on 31 oxides and halides of Zn, Cd, Ga, In, Ge, Sn or Sb, HSE06's gap was nearly always narrower than the measured one, by 0.55 eV on average."}, "notes": ["HSE06's band edges were sought on its k-mesh, at points where the ground state's bands lie at or near their edges, and where its own levels pointed to a narrower gap. So a place that symmetry doesn't fix is usually taken from those bands, and is only rough.", "The change that spin–orbit coupling makes to the gap is from HSE06 made self-consistent with it.", "Coordinates of k are in the reciprocal axes of the conventional cell."], "caution": "The crystal's structure or ground state is in some doubt; see the notes after the results.", "structure": {"cell": {"a": 16.905, "b": 4.154, "c": 11.73, "beta": 114.01}, "sites": [["Sn", "4i", 0.1288, 0, 0.406], ["Sn", "4i", 0.3722, 0, 0.092], ["Br", "4i", 0.094, 0, 0.7254], ["Cl", "4i", 0.219, 0, 0.0917], ["Cl", "4i", 0.2813, 0, 0.4067], ["Cl", "4i", 0.4042, 0, 0.7605]], "relaxed_in": "r²SCAN+rVV10", "starting_structure": "a calculated one from the Alexandria database"}, "values": {"band_gap_eV": 3.27, "gap_type": "indirect", "valence_top_at": "near k = (1, 0.26, 0)", "conduction_bottom_at": "zone-boundary point k = (1, 0, 0)", "least_direct_gap_eV": 3.35, "least_direct_gap_at": "zone-boundary point k = (1, 0, 0)", "band_gap_with_spin_orbit_eV": 3.23, "least_direct_gap_with_spin_orbit_eV": 3.3}, "ground_state": {"method": "r²SCAN+rVV10", "program": "dft", "energy_above_hull_meV_per_atom": 56, "band_gap_eV": 2.69, "band_gap_with_spin_orbit_eV": 2.65, "magnetic_order": "none"}, "notes_on_the_results": {"notes": ["The remaining notes are on the crystal's structure and ground state.", "The crystal's relaxation moved far from the starting structure."]}, "run_times": {"this_property": ["HSE06 single point with band energies, 2 runs (12 atoms): 24 s (12 k-points, bands at 2 k-points) and 25 s (36 k-points, bands at 5 k-points) on 16 vCPUs (Intel Xeon).", "HSE06+SOC single point with band energies (12 atoms, 12 k-points, bands at 2 k-points): 2.1 min on 16 vCPUs (Intel Xeon).", "Together these used 46 vCPU-minutes."]}}